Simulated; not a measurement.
{"guest": "Cl", "face": "θ-CuAl₂(001)", "about": "Cl in place of Al, from the face inwards. That bears on whether it gathers at the face of a growing film of CuAl2, or is buried in it. The face was cut from the crystal with a = 6.04, c = 4.87 Å, with Al outermost.", "method": "Plane-wave PAW DFT in VASP 6.6.1, with its usual datasets at 450 eV. rev-vdW-DF2 made the structures, from the proposals of the learned potential PET-MAD. RPBE, BEEF-vdW and r²SCAN+rVV10 are single points on those, with all lengths scaled to each one's own lattice. The face is an ideal one, in a small cell with no other defect, and energies are electronic unless they say otherwise. The slab is Al48Cu20, 11.9 Å thick with its lowest 24 atoms held, in a cell of 0.73 nm² by 25.7 Å. Its k-mesh is 3×3 for structures and 4×4 shifted for energies, which are extrapolated from a Gaussian smearing of 0.2 eV, and have a dipole correction. The slab's runs have no spin, and each state was tested for a magnet from one start in rev-vdW-DF2. Against rev-vdW-DF2's, lengths are +1.1% in RPBE, +0.4% in BEEF-vdW, -1.1% in r²SCAN+rVV10. The guest is counted from HCl less ½ H2, in the gas, and the atom that it replaces from solid Al, which needn't be in equilibrium with this compound.", "search": "One Al atom was replaced in each of 3 of its planes. At each site, PET-MAD relaxed 32 starts up to 1.5 Å off the site, and DFT the lowest one or two that stayed within 2.4 Å of it and left the other atoms on theirs. Any structure in which whole planes of the film had slid was set aside, even if lower, since these values are for the unfaulted film. The guest may be lower between the atoms, on top of the face, or where a neighbour has filled the site, none of which is sought here, and nor is any barrier.", "known_errors": ["Our check against measurements, mostly quoted ones, had only lone atoms in pure metals, with no halogen and only two on a lattice site. It added the interstitials' zero-point energies. For the deepest H's energy against the enthalpy of solution in the bulk, in 14 cases (H), rev-vdW-DF2 was off by a mean 0.11 eV (24% of their mean size), and by 21% in the changes between them, which met our mark. The first figure is 42% in RPBE, 52% in BEEF-vdW and 23% in r²SCAN+rVV10. For the face's state against the deepest, beside the enthalpy of segregation, in 15 cases (C, S, Si and H), rev-vdW-DF2 was off by a mean 0.29 eV (23% of their mean size), and by 56% in the changes between them, which missed our mark. The first figure is 25% in RPBE, 25% in BEEF-vdW and 30% in r²SCAN+rVV10. Those on a lattice site were off by 0.70 eV (50%) and 0.75 eV (79%), against measurements that we had marked beforehand as weak.", "In random samples, the differences between a case's states and tops moved by a mean 0.01 eV (1% of their mean size) and at most 0.10 eV, in 174 cases, with two more k-points each way in rev-vdW-DF2. Lone atoms' formation energies then moved by a mean 0.01 eV (1% of their mean size) and at most 0.14 eV, in 171 cases. The Bader charges' grid wasn't tested.", "Our DFT code, a second code with its own datasets, differed on the energies between states and tops by a mean 0.02 eV (1% of their mean size) and at most 0.14 eV, in 122 cases, and in r²SCAN+rVV10 by a mean 0.02 eV (1% of their mean size) and at most 0.15 eV, in 122 cases. It didn't repeat the formation energies.", "On lattice sites, a larger slab moved those differences in rev-vdW-DF2 by a mean 0.11 eV (13% of their mean size) and at most 0.53 eV, in 18 cases, and the formation energies by a mean 0.09 eV (5% of their mean size) and at most 0.59 eV, in 20 cases.", "Between the atoms, a larger slab moved those differences in rev-vdW-DF2 by a mean 0.08 eV (4% of their mean size) and at most 0.37 eV, in 9 cases, and the formation energies by a mean 0.05 eV (4% of their mean size) and at most 0.20 eV, in 9 cases.", "With three times the starts, on the same potential, 1 of 119 states and 1 of 15 tops were new or over 0.05 eV lower."], "sites": [{"site_under_the_outermost_atoms_Å": 0.0, "outcome": "No minimum was found with the guest on that site. DFT's starts ended 2 with the guest over 2.4 Å from the site."}, {"site_under_the_outermost_atoms_Å": 2.3, "the_guest_lies": "beside or over the vacancy, rather than in it", "formation_energy_eV": {"rev-vdW-DF2": 1.84, "RPBE": 2.46, "BEEF-vdW": 2.14, "r²SCAN+rVV10": 2.23, "range": "0.62 eV, 29% of their mean size", "signs": "agree"}, "energy_over_that_at_4.7_Å_eV": {"rev-vdW-DF2": 0.24, "RPBE": 0.25, "BEEF-vdW": 0.28, "r²SCAN+rVV10": 0.17, "range": "0.11 eV, 47% of their mean size", "signs": "agree"}, "in_rev-vdW-DF2": {"move_off_the_site_Å": 1.22, "height_over_the_clean_face's_outermost_atoms_Å": -3.22, "nearest_neighbours_Å": {"Al": [2.4, 2.4, 2.5], "Cu": [2.81, 2.82]}, "bader_charge_e": -1.03, "largest_move_of_a_film_atom_Å": 0.45, "it_and_its_neighbours_Å": "Cl 0.00 0.00 -3.22; Al 0.56 1.80 -4.69; Al 0.56 -1.80 -4.69; Al 2.25 0.00 -2.12; Cu -1.64 2.28 -3.41; Cu -1.64 -2.28 -3.41"}}, {"site_under_the_outermost_atoms_Å": 4.7, "the_guest_lies": "in the site", "formation_energy_eV": {"rev-vdW-DF2": 1.6, "RPBE": 2.21, "BEEF-vdW": 1.86, "r²SCAN+rVV10": 2.06, "range": "0.61 eV, 32% of their mean size", "signs": "agree"}, "in_rev-vdW-DF2": {"move_off_the_site_Å": 0.78, "height_over_the_clean_face's_outermost_atoms_Å": -4.2, "nearest_neighbours_Å": {"Al": [2.39, 2.64, 2.67], "Cu": [2.77, 2.78]}, "bader_charge_e": -0.95, "largest_move_of_a_film_atom_Å": 0.25, "it_and_its_neighbours_Å": "Cl 0.00 0.00 -4.20; Al -2.35 0.01 -4.66; Al -0.77 -1.44 -2.12; Al -0.77 1.47 -2.10; Cu 1.45 -2.24 -3.43; Cu 1.45 2.24 -3.41"}}], "doubts": ["Some of these results are doubtful; see the notes after them."], "notes_on_the_results": {"doubts": ["The state at 2.3 Å isn't the lowest that was found. A structure with one of the film's atoms moved by over 1.5 Å lies 3.09 eV lower, in rev-vdW-DF2 on the structures' mesh, and such structures weren't sought for themselves."]}, "run_times": ["rev-vdW-DF2 single points on a crystal at several volumes in VASP, 2 runs (1 to 6 atoms): 364 to 532 s each on 16 vCPUs (AMD EPYC).", "RPBE single points on a crystal at several volumes in VASP, 2 runs (1 to 6 atoms): 19 to 125 s each on 16 vCPUs (AMD EPYC).", "BEEF-vdW single points on a crystal at several volumes in VASP, 2 runs (1 to 6 atoms): 347 to 625 s each on 16 vCPUs (AMD EPYC).", "r²SCAN+rVV10 single points on a crystal at several volumes in VASP, 2 runs (1 to 6 atoms): 100 to 693 s each on 16 vCPUs (AMD EPYC).", "a search with the learned potential PET-MAD, 4 runs (68 atoms): 61 to 189 s each on 16 vCPUs (AMD EPYC, Intel Xeon).", "rev-vdW-DF2 relaxation of a slab in VASP, with the learned potential PET-MAD choosing the steps, 8 runs (68 atoms): 634 to 2,471 s each on 16 vCPUs (AMD EPYC, Intel Xeon).", "rev-vdW-DF2 single point on a slab in VASP, with Bader's charges by critic2, 4 runs (68 atoms): 421 to 478 s each on 16 vCPUs (AMD EPYC, Intel Xeon).", "RPBE, BEEF-vdW and r²SCAN+rVV10 single points on a slab in VASP, 3 runs (68 atoms): 1,876 to 2,288 s each on 16 vCPUs (AMD EPYC).", "rev-vdW-DF2 test for spin in VASP, 3 runs (68 atoms): 1,045 to 2,000 s each on 16 vCPUs (AMD EPYC, Intel Xeon).", "rev-vdW-DF2 relaxation of a molecule, and its single points in four functionals, in VASP, 2 runs (2 atoms): 132 to 182 s each on 16 vCPUs (AMD EPYC)."]}